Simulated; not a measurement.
{"molecule": "Si(OMe)3(O2CH)", "what": "The cross section and rate for the ionisation of (formato)trimethoxysilane by electrons, with its polarisability, in the gas", "formula": "C4H10O5Si", "ligands": {"OMe": "methoxo", "O2CH": "formato"}, "about": "Each species is calculated as one molecule in vacuum, in its lowest form found. Molecules are chosen to fill series, and some have never been made.", "series": ["The ions of Si(O2CH)X3, in the gas", "The ions of Si(OMe)3X, in the gas"], "method": {"structure": "The lowest form found of the neutral, a singlet, from starts that the learned potential OrbMol-v2 proposed. It was relaxed in ωB97X-D3(BJ), in PySCF.", "cross_section": "The binary-encounter-Bethe (BEB) model of Kim and Rudd (Phys. Rev. A 50, 3954), a formula with no fitted constant, on the binding and kinetic energies of Hartree–Fock orbitals from PySCF 2.15.1. Those are in def2-TZVP. The level with the largest share (89%) of the orbital that ωB97X-D3(BJ)'s ion lacks is moved to ωB97M-V's vertical ionisation energy, as is any that lies above that, and the others keep Hartree–Fock's energies, which are often too deep. The rates depend strongly on those levels, so they're rougher than the peak. It's the total over all the ions that a collision gives, but leaves out excitation followed by autoionisation. Orbitals of like energies are listed together. Atoms beyond Ne have that basis uncontracted, and SBKJC core potentials, after Huo and Kim (Chem. Phys. Lett. 319, 576). Ionisation from those cores is left out.", "on_G₀W₀'s_levels": "The same sum, on ωB97X-D3(BJ)'s orbitals in that basis, with their binding energies from PySCF's G₀W₀ (density-fitted, by analytic continuation), and with no level moved. Each estimates a band of the photoelectron spectrum, without spin–orbit coupling, though beyond about 20 eV a real band often breaks up into satellites. Levels that DFT puts deeper than 40 eV only keep DFT's energies, and are marked so. A level's make-up is Löwdin's, in the free atoms' orbitals.", "dipole_and_polarisability": "ωB97M-V without its VV10 term, in PySCF, with all electrons in x2c-TZVPPall and diffuse functions. The polarisability is the electronic part alone, from the dipole in small static fields."}, "checks_against_measurements": ["On 13 measured peak cross sections of main-group molecules (etchants, CO2 and halides of Si, Ga, Ge and Sn), BEB on Hartree–Fock's levels is off by a mean of 1.54 Å² (20.6%), and it misses the limits that were set beforehand (20% in values, 50% in their differences, and 85% of those with the right sign). Its mean signed error is -9.8%, and its largest is 3.71 Å². Its differences between related molecules are 38% off, and 10 of the 11 that are clearly not zero have the right sign. On those 13, BEB on G₀W₀'s levels is off by 22.7%, and misses the limits too. On 7 more (alcohols, oxides of nitrogen and C2H2), which are too few to judge, the two are off by 12.5% and 20.6%, or 16.1% and 19.5% with a rough value for SiMe4.", "The rates, and the cross sections away from the peak, aren't checked.", "On 240 measured photoelectron bands up to 20 eV, of 50 small closed-shell molecules with no metal (matched in order), G₀W₀ is off by a mean of 0.24 eV (1.6%) and at most 1.0 eV, which passes the limit of 3% that was set beforehand. On 58 measured first bands of closed shells, many with heavy atoms, G₀W₀ is off by a mean of 0.15 eV (1.3%) and at most 0.5 eV, which passes the limit of 3% that was set beforehand. Radicals' aren't checked.", "On 16 measured polarisabilities (of hydrides, halides, three metallocenes and OsO4), ωB97M-V is off by a mean of 0.31 Å³ (3.6%), which passes the limit of 6% that was set beforehand, as do its trends. It had no case like this one, so this counts as unchecked."], "vertical_ionisation_energy_eV": {"ωB97M-V": 10.68, "PBE0-D3(BJ)": 10.08, "r²SCAN-D4": 9.56, "B2GP-PLYP-D3(BJ)": 10.69}, "Hartree–Fock_orbitals_[binding_eV,kinetic_eV,electrons]": [[12.4, 55.0, 2, "moved to the ionisation energy"], [12.6, 55.7, 4], [13.0, 52.6, 4], [13.4, 51.6, 4], [13.8, 46.4, 2], [15.3, 56.2, 2], [16.4, 41.1, 4], [16.6, 43.1, 2], [16.9, 48.5, 2], [17.2, 40.3, 4], [17.6, 39.7, 2], [18.3, 42.7, 4], [18.8, 59.2, 2], [19.7, 50.5, 2], [20.0, 43.0, 2], [23.8, 49.9, 2], [25.2, 42.1, 4], [25.8, 39.9, 2], [36.8, 72.6, 6], [37.7, 67.1, 2], [39.8, 68.0, 2], [307.8, 436.1, 8], [559.6, 794.4, 10]], "BEB_cross_section_Å²": {"12 eV": 0.106, "15 eV": 1.05, "20 eV": 4.1, "30 eV": 10.2, "50 eV": 16.2, "70 eV": 18.3, "100 eV": 18.6, "200 eV": 15.8, "500 eV": 9.71, "1000 eV": 6.0}, "its_peak": {"eV": 90, "Å²": 18.7}, "BEB_rate_coefficient_for_Maxwellian_electrons_m³_per_s": {"kT = 2 eV": {"value": 1.5e-16, "with_the_methods'_highest_and_lowest_ionisation_energies": [1.5e-16, 2.1e-16]}, "kT = 3 eV": {"value": 1.7e-15, "with_the_methods'_highest_and_lowest_ionisation_energies": [1.7e-15, 2e-15]}, "kT = 5 eV": {"value": 1.5e-14, "with_the_methods'_highest_and_lowest_ionisation_energies": [1.5e-14, 1.6e-14]}, "kT = 10 eV": {"value": 9.8e-14, "with_the_methods'_highest_and_lowest_ionisation_energies": [9.8e-14, 1e-13]}}, "on_G₀W₀'s_levels": {"G₀W₀_levels_[binding_eV,kinetic_eV,electrons,make-up]": [[11.2, 61.2, 4, "80% O 2p"], [11.3, 57.0, 2, "73% O 2p"], [11.6, 55.5, 2, "70% O 2p"], [12.0, 54.1, 4, "64% O 2p"], [12.4, 55.2, 2, "69% O 2p"], [12.8, 52.3, 2, "67% O 2p"], [13.8, 56.4, 2, "65% O 2p"], [15.3, 39.3, 6, "44% C 2p, 31% O 2p"], [15.6, 45.9, 2, "48% O 2p, 36% C 2p"], [15.8, 40.4, 2, "40% C 2p, 37% O 2p"], [16.1, 39.8, 4, "42% O 2p, 38% C 2p"], [16.7, 62.3, 2, "67% O 2p"], [16.8, 43.1, 4, "48% O 2p, 30% C 2p"], [17.8, 47.6, 2, "51% O 2p, 25% C 2p"], [18.3, 41.9, 2, "36% O 2p, 31% C 2p"], [21.4, 50.4, 2, "34% O 2p, 21% C 2s"], [22.7, 44.1, 4, "38% C 2s, 30% H 1s"], [23.2, 40.9, 2, "35% C 2s, 29% O 2p"], [31.3, 73.3, 6, "67% O 2s"], [32.2, 66.5, 2, "62% O 2s"], [33.9, 68.0, 2, "57% O 2s, 22% C 2s"], [281.6, 435.6, 8, "99% C 1s", "DFT's"], [523.2, 793.8, 10, "100% O 1s", "DFT's"]], "BEB_cross_section_Å²": {"12 eV": 0.183, "15 eV": 1.71, "20 eV": 5.77, "30 eV": 12.7, "50 eV": 19.2, "70 eV": 21.2, "100 eV": 21.3, "200 eV": 17.8, "500 eV": 10.9, "1000 eV": 6.68}, "its_peak": {"eV": 86, "Å²": 21.5}, "BEB_rate_coefficient_for_Maxwellian_electrons_m³_per_s": {"kT = 2 eV": 2.5e-16, "kT = 3 eV": 2.6e-15, "kT = 5 eV": 2e-14, "kT = 10 eV": 1.2e-13}, "agreement": "Its first level, at 11.10 eV, is 4% above ωB97M-V's vertical ionisation energy. Its peak is 15% above that on Hartree–Fock's levels, and its rate at kT = 3 eV is 49% above theirs."}, "in_ωB97M-V": {"dipole_moment_D": 1.58, "mean_polarisability_Å³": 13.1}, "atoms_in_ωB97X-D3(BJ)_Å": "Si 0.000 0.000 0.000; C -2.380 1.060 -0.761; O -0.963 1.123 -0.638; H -2.855 1.562 0.094; H -2.731 0.017 -0.797; H -2.665 1.573 -1.692; C 1.826 0.270 -1.911; O 1.518 0.212 -0.525; H 2.915 0.385 -2.015; H 1.517 -0.654 -2.429; H 1.328 1.129 -2.390; C -0.111 -2.667 0.227; O -0.607 -1.467 -0.347; H -0.404 -2.744 1.287; H -0.546 -3.516 -0.320; H 0.988 -2.724 0.155; O 0.231 0.152 1.660; C -0.795 0.125 2.514; O -1.951 -0.002 2.204; H -0.447 0.235 3.561", "run_times": ["ωB97X-D3(BJ) relaxations of a neutral species, with its vibrations, and its single points in four functionals and with spin–orbit coupling, and its ions at that structure, its Hartree–Fock orbitals and its dipole in small fields, in PySCF (20 atoms): 1,380 s on 8 vCPUs (Intel Xeon).", "ωB97X-D3(BJ) single points of a neutral and its cation, with the neutral's Hartree–Fock orbitals and G0W0 levels, in PySCF (20 atoms): 243 s on 8 vCPUs (Intel Xeon)."]}